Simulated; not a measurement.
{"formula": "V2Pd8As", "space_group": "Immm", "property": "orbital make-up of the electronic states", "method": {"name": "r²SCAN, with Löwdin's projections of the states", "program": "our DFT code", "known_error": "In our tests on 61 crystals, our DFT code and VASP agreed within 0.05 eV on a centre and 1 point on a share nine times in ten, but another choice of orbitals often changes a share by 10 to 60% of itself, and typically moves a centre by 0.1 eV, or by 0.3 for an early metal's d and 0.7 for a metal's p."}, "notes": ["Our DFT code projects the states on free atoms' orbitals, made orthogonal by Löwdin's method, and our own script averages over energy, so counts and shares are approximate.", "A shell's centre is the mean energy of the middle 80% of its filled states, over all its element's atoms, and its marks are the means around their 10% and 90% points. Its count includes its share of the bonds, so a formally empty shell has one too.", "Energies are from the Fermi level, and states are counted down to −12 eV, or −17 for V 3d, As 4s and As 4p. A shell may have gaps between its marks, so its centre is a mean and needn't be a level. Weight in a distant band can pull a mark far out, and the centre too.", "Densities of states are of both spins, and are converged to about 5%, except beside narrow peaks and in dips. Those at the Fermi level are averaged over about 0.1 eV, so beside a steep edge they take in its tail.", "The rest of the states lies in shells that aren't named, such as most elements' outer s, or in no orbital, as between the atoms. Most metals' empty p shells aren't projected on, so their neighbours' counts and shares take in part of that weight.", "The remaining notes are on the crystal's structure and ground state.", "A non-collinear magnetic order, of which none was calculated, may be lower.", "r²SCAN can give a metal moments that are too large, or that the real one lacks, and can choose the wrong order."], "caution": "The crystal's structure or ground state is in some doubt; see the notes after the results.", "values": {"filled_shells": {"V 3d": {"electrons_per_atom": 3.6, "centre_eV": -1.94, "lower_mark_eV": -4.7, "upper_mark_eV": -0.2}, "Pd 4d": {"electrons_per_atom": 9.3, "centre_eV": -3.26, "lower_mark_eV": -5.2, "upper_mark_eV": -1.4}, "As 4s": {"electrons_per_atom": 1.5, "centre_eV": -12.57, "lower_mark_eV": -13.1, "upper_mark_eV": -5.4}, "As 4p": {"electrons_per_atom": 3.4, "centre_eV": -5.17, "lower_mark_eV": -6.8, "upper_mark_eV": -1.2}}, "states_at_the_fermi_level_per_eV_per_atom": 0.61, "mean_states_per_eV_per_atom_in_ranges_from_the_fermi_level": {"−1.5 to 0 eV": 0.83, "−0.3 to 0 eV": 0.61, "0 to 0.3 eV": 0.79, "0 to 1.5 eV": 0.67}, "shares_at_the_fermi_level_percent": {"V 3d": 48, "Pd 4d": 35, "As 4p": 3, "As 4s": 1, "the rest": 14}, "states_at_the_fermi_level_per_eV_per_atom_of_its_element": {"V 3d": 1.61, "Pd 4d": 0.29, "As 4s": 0.039, "As 4p": 0.19}}, "structure": {"cell": {"a": 4.468, "b": 5.592, "c": 13.424}, "sites": [["V", "4i", 0, 0, 0.1901], ["Pd", "4g", 0, 0.2444, 0], ["Pd", "4j", 0.5, 0, 0.3127], ["Pd", "8l", 0, 0.2624, 0.3615], ["As", "2c", 0.5, 0.5, 0]], "relaxed_in": "r²SCAN", "starting_structure": "a calculated one from the Alexandria database"}, "ground_state": {"method": "r²SCAN", "program": "our DFT code", "energy_above_hull_meV_per_atom": 58, "magnetic_order": "antiferromagnetic"}, "notes_on_the_results": {"notes": ["Within 1.5 eV of the Fermi level the density of states, per eV and atom and averaged over about 0.1 eV, is highest (1.20) at −1.15 eV. Within 1.5 eV of the Fermi level it is lowest (0.49) at −0.30 eV.", "The remaining notes are on the crystal's structure and ground state.", "The crystal's relaxation moved far from the starting structure.", "The crystal's relaxation began in space group C2/m with 11 atoms in the primitive cell, and ended within 0.03 Å of the higher symmetry of space group Immm."]}, "run_times": {"this_property": ["Our DFT code, r²SCAN single point with density of states, with its SCF unconverged (22 atoms, 168 k-points, 900-point k-mesh for the density of states, spin-polarised): 7.9 min on 16 vCPUs (Intel Xeon).", "Our DFT code, r²SCAN single point with density of states (22 atoms, 168 k-points, 900-point k-mesh for the density of states, spin-polarised): 14 min on 32 vCPUs (Intel Xeon).", "Together these used 9.4 vCPU-hours."]}}